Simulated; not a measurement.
{"formula": "RbBiPo2", "space_group": "R-3m", "property": "Bader charges", "method": {"name": "r²SCAN+rVV10, with Bader's analysis of the density", "program": "our DFT code", "known_error": "In our tests on over 100 crystals, our DFT code's and VASP's mean charges of an element differed by 0.01 e in the median, and by about 0.3 e at most, in perchlorates, where our DFT code's match a calculation with all the electrons."}, "notes": ["A Bader charge is not an oxidation state: in a salt it's usually smaller, and in an alloy it also counts how the atoms share the space.", "Our own script averages the atoms' charges, and gives any maximum of the density on a bond between two like atoms of a non-metal or metalloid to those atoms.", "The values leave out spin–orbit coupling.", "The remaining notes are on the crystal's structure and ground state.", "Nearly all the compounds of Po from which the hull is built are copies of like elements' compounds, so a missing competing phase is likelier than usual.", "Without spin–orbit coupling, the gap in r²SCAN+rVV10 of a compound of Pb, Bi or Po can be far wider than the real one, as it is in PbTe and Bi₂Te₃.", "With spin–orbit coupling a gap in r²SCAN+rVV10 is usually too narrow, so it needn't be nearer the real one than the gap without."], "values": {"mean_charges_e": {"Rb": 0.75, "Bi": 0.7, "Po": -0.73}, "mean_basin_volumes_Å3": {"Rb": 31.1, "Bi": 29.0, "Po": 51.7}}, "structure": {"cell": {"a": 4.66, "c": 26.093}, "sites": [["Rb", "3a", 0, 0, 0], ["Bi", "3b", 0, 0, 0.5], ["Po", "6c", 0, 0, 0.2355]], "relaxed_in": "r²SCAN+rVV10", "starting_structure": "a guess, made by putting other elements into another crystal's structure, with its cell estimated from like compounds, by learned potentials and a fit to DFT's volumes"}, "ground_state": {"method": "r²SCAN+rVV10", "program": "our DFT code", "energy_above_hull_meV_per_atom": 0, "magnetic_order": "none"}, "notes_on_the_results": {"notes": ["The remaining notes are on the crystal's structure and ground state.", "Spin–orbit coupling takes the ground state's density of states at the Fermi level from 0.00 to 0.10 per eV per atom."]}, "run_times": {"this_property": ["Our DFT code, r²SCAN+rVV10 single point with Bader charges (4 atoms, 256 k-points): 12 s on 4 vCPUs (Intel Xeon)."]}}